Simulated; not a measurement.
{"formula": "MgPdPt2O6", "space_group": "Cmmm", "property": "point defect", "of": {"defect": "N on O's site", "site": ["O", "8p", 0.2125, 0.3723, 0]}, "method": {"name": "HSE06 supercell at one k-point, with the atoms held where r²SCAN left them after a search in PBEsol, and corrected for its size", "program": "VASP 6.6.1, with our DFT code for the band gap and the permittivities, and pydefect 0.10.1 for the correction"}, "notes": ["VASP then ran HSE06 on four of the defect's structures and on the perfect cell, with the atoms held. Those are the states that were stable in r²SCAN or might become so, and the hybrid hasn't tested any other charge. The valence-band top is the perfect cell's highest level, moved by r²SCAN's step from its k-point to the true top, and the gap of 2.2 eV is HSE06's by our DFT code. These values leave out spin–orbit coupling, which hardly changes the ground state's gap.", "Only the nearest neighbours are listed, so longer bonds may be left out."], "caution": "The crystal's structure or ground state is in some doubt; see the notes after the results.", "structure": {"cell": {"a": 7.079, "b": 9.92, "c": 3.17}, "sites": [["Mg", "2a", 0, 0, 0], ["Pd", "2b", 0.5, 0, 0], ["Pt", "4f", 0.25, 0.25, 0.5], ["O", "4j", 0, 0.1482, 0.5], ["O", "8p", 0.2125, 0.3723, 0]], "relaxed_in": "r²SCAN", "starting_structure": "a calculated one from the Open Quantum Materials Database"}, "values": {"host_band_gap_eV": 2.17, "stable_charges": [0, -1], "transition_levels": [{"charges": "0/-1", "above_valence_band_eV": 1.17, "below_conduction_band_eV": 1.0}]}, "ground_state": {"method": "r²SCAN", "program": "our DFT code", "energy_above_hull_meV_per_atom": 0, "magnetic_order": "none"}, "notes_on_the_results": {"notes": ["Charges from +1 to −1 were calculated, in a supercell of 80 atoms whose images lie 9.5 Å apart. There, at one mean-value k-point, away from Γ, VASP relaxed ten defect structures with PBEsol, and then, with r²SCAN, the best at each charge that the defect held. A relaxation stops, often at its first step in the second functional, once it is predicted to gain under 4 meV more in the first or 8 meV in the second, and that gain is counted. One that runs out of steps may have up to 50 meV left. The size correction (after Kumagai and Oba) uses a static permittivity of 11.5 to 13.6 by axis. Of two sites it is on the one that is lowest at a charge of −1, by 1.15 eV in PBEsol. Its other charges were started only there, and on another site its levels may differ.", "As the Fermi level rises through the gap, the defect's charge goes from 0 to −1. (0/−1) lies 1.17 eV above the valence-band top and 1.00 eV below the conduction-band bottom. No positive state was found to be stable in the gap (though the crossing (+1/0) lies only 0.32 eV inside the valence band).", "Counting from the valence-band top, the study from r²SCAN's energies, in the same gap, has (+1/0) at 0.16 eV; (0/−1) at 1.18 eV.", "At a charge of −1, it has 1 Pd at 1.92 Å, 2 Pt at 2.00 Å and 1 Mg at 2.28 Å, where O had 1 Pd at 1.97 Å, 2 Pt at 2.01 Å and 1 Mg at 2.40 Å. At a charge of 0, with one unpaired electron and 66% of the atoms' spin on one N, it has 1 Pd at 1.88 Å and 2 Pt at 1.95 Å, where O had 1 Pd at 1.97 Å, 2 Pt at 2.01 Å and 1 Mg at 2.40 Å (of which 1 Mg is now 2.77 Å away).", "The remaining notes are on the crystal's structure and ground state.", "In our tests on compounds of Rh, Ir, Pd, Pt or Au with oxygen or a halogen, so narrow a gap in r²SCAN was typically 45 to 65% narrower than HSE06's, which may itself be too wide."], "on_the_method": {"known_error": "Only two deep acceptors' levels were checked, which were 0.06 and 0.13 eV deeper than measured."}}, "run_times": {"this_property": ["Our DFT code, r²SCAN single point (10 atoms, 105 k-points): 7 s on 4 vCPUs (AMD EPYC).", "Our DFT code, HSE06 single point with band energies (10 atoms, 150 k-points, bands at 5 k-points): 94 s on 16 vCPUs (AMD EPYC).", "Our DFT code, r²SCAN single point with band energies (10 atoms, 150 k-points, bands at 4 k-points): 8 s on 4 vCPUs (AMD EPYC).", "Our DFT code, r²SCAN DFPT Γ-point phonons, permittivity and Born charges with their ground state (10 atoms, 240 k-points, further k-points of its own for the field's response): 43 s on 16 vCPUs (AMD EPYC).", "pydefect, finite-size charge corrections, 16 runs: 2 s each on 4 vCPUs, summing to 32 s.", "Its runs, timed or not, include those on the perfect crystal, and the semilocal search for the defect's structures."]}}